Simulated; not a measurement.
{"formula": "La4SnP2", "space_group": "Cmcm", "property": "Mössbauer parameters", "of": {"nucleus": "119Sn"}, "method": {"name": "r²SCAN+rVV10", "program": "dft", "known_error": "In our tests its isomer shifts missed 27 measured ones by 0.12 mm/s on average, and its splittings were typically a quarter off, and too large for tin(II)."}, "notes": ["The parameters are for atoms at rest. Velocities are for the γ ray of 23.87 keV. The splitting has the sign of eQVzz, for the excited level's tabulated quadrupole moment Q of −132 mb (Stone, IAEA, INDC(NDS)-0833, 2021).", "The hyperfine field rests on the calculated magnetic order, leaves out its orbital and dipolar parts, and isn't given as a value. At Sb in Pd₂MnSb it was 15% too large (Phys. Rev. C 13, OSTI 7362589).", "The isomer shift is against CaSnO₃ or SnO₂, from the density at the nucleus by a straight line that is fitted to the measured shifts of 27 sites. How well it ranks similar crystals hasn't been tested.", "Spin–orbit coupling is left out, which can move the gradients at and beside Sn. In our tests it moved some heavy elements' by next to nothing, and Bi's in Bi₂Se₃ by over half.", "The gradients are those of the magnetic state, whose order, uneven filling of the orbitals or slight distortion can give a site a gradient or an asymmetry that the structure's symmetry forbids.", "The remaining notes are on the crystal's structure and ground state.", "r²SCAN+rVV10 can give a metal moments that are too large, or that the real one lacks, and can choose the wrong order."], "caution": "The crystal's structure or ground state is in some doubt; see the notes after the results.", "values": {"sites": {"Sn": {"isomer_shift_mm_per_s": 1.93, "quadrupole_splitting_mm_per_s": 0.7, "Vzz_1e21_V_per_m2": -8.36, "asymmetry": 0.25, "Vzz_axis": "along a", "contact_hyperfine_field_T": null}}}, "structure": {"cell": {"a": 4.374, "b": 13.873, "c": 14.489}, "sites": [["La", "4a", 0, 0, 0], ["La", "4c", 0, 0.4386, 0.25], ["La", "8f", 0, 0.2689, 0.618], ["Sn", "4c", 0, 0.1082, 0.25], ["P", "8f", 0, 0.3642, 0.0594]], "relaxed_in": "r²SCAN+rVV10", "starting_structure": "a calculated one from the Alexandria database"}, "ground_state": {"method": "r²SCAN+rVV10", "program": "dft", "energy_above_hull_meV_per_atom": 30, "magnetic_order": "ferromagnetic", "kind_of_order_is_decided_in_this_method": false}, "notes_on_the_results": {"notes": ["At Sn the calculation gives a contact hyperfine field of +2.8 T, counted as positive along the crystal's net spin moment.", "By Löwdin's projections, Sn's valence shell holds 1.42 s and 3.26 p electrons, of which the p orbital along the axis of Vzz holds 1.08 electrons, and the two across it 1.09 each on average. These counts move charge from anions to cations, so they compare only between sites with like neighbours, and to about 0.03 electron. In our tests an imbalance of under 0.2 electron followed the gradient poorly. In a few test crystals an s electron was worth about +3.6 mm/s of shift, and a p electron −0.4.", "The remaining notes are on the crystal's structure and ground state.", "The magnetic order is undecided, since a rougher run with opposed spins, which are slight within the atomic spheres, ended near or below parallel spins and wasn't followed up."]}, "run_times": {"this_property": ["r²SCAN+rVV10 single point with electric field gradients, 2 runs (14 atoms, spin-polarised): 31 s (216 k-points) and 94 s (450 k-points) on 16 vCPUs (AMD EPYC).", "r²SCAN+rVV10 single point (14 atoms, 216 k-points, spin-polarised): 69 s on 16 vCPUs (AMD EPYC).", "Together these used 52 vCPU-minutes."]}}